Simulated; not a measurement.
{"formula": "Ag2Sc2TiS6", "space_group": "P-31m", "property": "relaxed structure and formation energy", "method": {"name": "r²SCAN", "program": "dft", "known_error": "On compounds other than oxides and halides in our tests, it missed measured formation enthalpies by 0.06 eV per atom and volumes by 1.6% on average. Its competing phases and elements may have used one too. Put on one zero, their energies agreed within 0.13 meV per atom in nine of ten, but about one magnetic run in fifty ended in another state."}, "notes": ["A learned potential took the relaxation's first steps, and DFT finished it. No distortion of lower symmetry was looked for, except any that an order of spins or orbitals brings, so the crystal may be unstable against one.", "The hull is built from a list of measured and predicted phases of these elements, in the same method. Most of those were relaxed by a learned potential and then loosely by DFT, which in a few left the potential's cell as it was.", "In our tests the cohesive energies of 22 transition metals missed by 0.4 eV per atom on average, and a compound carries its elements' errors in proportion.", "Our list of phases has no other structure of this formula, so none was compared.", "r²SCAN puts Cu's and Ag's filled d levels too high, so such a compound's gap is typically 0.6 to 1.1 eV too narrow, and can close."], "caution": "Some of these results are doubtful; see the notes after them.", "values": {"formation_energy_eV_per_atom": -1.435, "energy_above_hull_meV_per_atom": 18, "cohesive_energy_eV_per_atom": 4.73, "band_gap_eV": 0.68, "gap_is_direct": false, "least_direct_gap_eV": 1.02, "density_g_per_cm3": 4.2, "volume_Å3_per_atom": 19.63, "magnetic_order": "none", "dimensions_of_bonding": 3, "is_polar": false, "nearest_neighbours_Å": {"Ti–S": 2.46, "Sc–S": 2.57, "Ag–S": 2.76}, "neighbours": {"Ag": "6 S at 2.76 Å and 2 Sc at 3.17 Å [AgS₆ octahedron, angles 84 to 98°]", "Sc": "6 S at 2.57 Å and 2 Ag at 3.17 Å [ScS₆ octahedron, angles 85 to 92°]", "Ti": "6 S at 2.46 Å [TiS₆ octahedron]", "S": "1 Ti at 2.46 Å, 2 Sc at 2.57 Å and 2 Ag at 2.76 Å"}, "shortest_distances_of_other_pairs_Å": {"Ag–Ag": 3.62, "Sc–Sc": 3.62, "Sc–Ti": 3.62}, "lowest_mixture_of_other_formulas": [{"formula": "AgScTiS4", "space_group": "Imma", "share_of_atoms": 0.636, "formation_energy_eV_per_atom": -1.467, "structure_is_from": "Alexandria"}, {"formula": "AgScS2", "space_group": "R3m", "share_of_atoms": 0.364, "formation_energy_eV_per_atom": -1.428, "structure_is_from": "the Materials Project"}], "energy_above_that_mixture_meV_per_atom": 18}, "structure": {"cell": {"a": 6.267, "c": 6.348}, "sites": [["Ag", "2c", "1/3", "2/3", 0], ["Sc", "2d", "1/3", "2/3", 0.5], ["Ti", "1b", 0, 0, 0.5], ["S", "6k", 0.3187, 0, 0.2746]], "relaxed_in": "r²SCAN", "before_relaxation": {"source": "a calculated one from the Alexandria database", "space_group": "P-31m", "cell": {"a": 6.277, "c": 6.383}, "sites": [["Ag", "2c", "1/3", "2/3", 0], ["Sc", "2d", "1/3", "2/3", 0.5], ["Ti", "1b", 0, 0, 0.5], ["S", "6k", 0.3185, 0, 0.2747]]}}, "notes_on_the_results": {"notes": ["With a gap as narrow as this crystal's, r²SCAN can put the wrong valley lowest, as it does in Ge.", "Through its 6 S, Ag shares faces with 2 Sc, edges with 3 Ag, and corners with 6 Sc and 6 Ti. Through its 6 S, Sc shares faces with 2 Ag, edges with 3 Sc and 3 Ti, and corners with 6 Ag. Through its 6 S, Ti shares edges with 6 Sc, and corners with 12 Ag.", "The formation energy is relative to fcc Ag, hcp Sc (ferromagnetic in r²SCAN, unlike the real metal; the moments lower that metal by about 40 meV per Sc atom), ω-Ti (lower in r²SCAN than its usual form) and orthorhombic S₈.", "No moments survive from a start with parallel spins.", "The band gap is indirect, from A to L. The least direct gap lies at a point near k = (0.33, 0.33, 0.19). Here k is in the reciprocal axes of the conventional cell."]}, "run_times": {"relaxation_and_ground_state": ["The learned potential PET-MAD, first guess at the structure, which DFT may not use (11 atoms): 14 s on 4 vCPUs (Intel Xeon).", "r²SCAN single point, 2 runs (11 atoms): 11 s (6×6×6 k-mesh) and 12 s (4×4×4 k-mesh, spin-polarised) on 4 vCPUs (AMD EPYC).", "r²SCAN relaxation (11 atoms, 96 k-points, 5 steps): 15 s on 4 vCPUs (AMD EPYC).", "r²SCAN single point with band energies (11 atoms, 5×5×5 k-mesh, bands at 106 k-points): 10 s on 16 vCPUs (AMD EPYC).", "r²SCAN single point with band energies, 2 runs (11 atoms, 5×5×5 k-mesh): 8 s (bands at 6 k-points) and 16 s (bands at 51 k-points) on 4 vCPUs (AMD EPYC).", "Together these used 7.7 vCPU-minutes."]}}